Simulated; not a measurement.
{"formula": "Sr2CeZnS5", "space_group": "Cmc2_1", "property": "refractive index and optical absorption", "method": {"name": "r²SCAN by independent particles, moved to HSE06's gap, without excitons, local fields, phonons or spin–orbit coupling", "program": "dft", "known_error": "In our tests on 54 crystals with direct gaps over 1.2 eV, it missed the refractive index measured below the gap by 3% on average, while Abbe numbers were about a quarter too high, and absorption near the edge was often only half the measured."}, "notes": ["The onsets share the error of HSE06's gap. In our three tests on gaps that end in an empty f level, HSE06 without spin–orbit coupling lay 0 to 1.1 eV above the measured optical gap.", "The remaining notes are on the crystal's structure and ground state.", "r²SCAN leaves the 4f electron of trivalent Ce at the Fermi level, which can make an insulator a metal. A partly filled 4f shell has several states in r²SCAN, and a calculation can end in one that is up to 0.1 eV per atom above the lowest."], "caution": "Some of these results are doubtful; see the notes after them.", "values": {"refractive_index_at_long_wavelengths": 2.38, "electronic_permittivity": 5.66, "refractive_index_at_589_nm": 2.61, "refractive_index_at_589_nm_by_polarisation": {"along a": 2.66, "along b": 2.68, "along c": 2.5}, "birefringence_at_long_wavelengths": 0.113, "birefringence_at_589_nm": 0.18, "abbe_number": null, "onset_of_direct_absorption_at_1_per_μm_eV": 2.28, "onset_above_band_gap_eV": 0.45, "onset_of_direct_absorption_at_10_per_μm_eV": 2.86, "direct_absorption_at_589_nm_per_μm": 0.11, "efficiency_of_an_ideal_solar_cell_0.5_μm_thick_by_direct_absorption_percent": 13.5}, "structure": {"cell": {"a": 4.054, "b": 17.418, "c": 12.36}, "sites": [["Sr", "4a", 0, 0.1069, 0], ["Sr", "4a", 0, 0.1206, 0.3612], ["Ce", "4a", 0, 0.2055, 0.6632], ["Zn", "4a", 0, 0.4462, 0.2451], ["S", "4a", 0, 0.049, 0.6463], ["S", "4a", 0, 0.2909, 0.015], ["S", "4a", 0, 0.3101, 0.3126], ["S", "4a", 0, 0.3574, 0.6769], ["S", "4a", 0, 0.4982, 0.9099]], "relaxed_in": "r²SCAN", "starting_structure": "a calculated one from the Alexandria database"}, "ground_state": {"method": "r²SCAN", "program": "dft", "energy_above_hull_meV_per_atom": 35, "magnetic_order": "none"}, "notes_on_the_results": {"notes": ["Every transition is moved up by 1.13 eV, which makes the least direct gap 2.05 eV, as in HSE06. The band gap in HSE06 is 1.83 eV, and without phonons nothing is absorbed between the two.", "The transition across r²SCAN's least direct gap, at Γ, is forbidden or nearly so: its Kane energy 2|p|²/m is under 0.01 eV. The first transition at that point whose mean Kane energy is 1 eV or more lies 2.65 eV higher.", "Some polarisation reaches 1 per μm at 2.21 eV, and at 2.45 eV all of them do, a spread of 0.25 eV. By axis, it is first reached at 2.21 eV along a, 2.28 eV along b and 2.45 eV along c.", "Up to 9 eV, the mean ε₂, smoothed by 0.1 eV, has peaks of 4.1 at 3.1 eV, 5.2 at 5.6 eV and 8.0 at 7.8 eV.", "Light of 589 nm lies above the direct gap, so the index there is the real part of a complex one, which we haven't tested and which can change fast with the wavelength. The mean index rises by 0.2912 from 656 to 486 nm, for an Abbe number of 5.6, which doesn't count, since the crystal absorbs at or near those wavelengths.", "Sunlight (AM1.5G) offers 18.8 mA/cm² above the band gap of 1.83 eV, of which a film 500 nm thick on a mirror, with no reflection at its front, absorbs 9.7 by direct transitions. With only the radiative loss of a perfect absorber with that gap, a film's efficiency would be 13.5%. That is as uncertain as the absorption near the edge.", "The shift exceeds the gap that it corrects, so the strength of the absorption near the edge is uncertain. r²SCAN misplaces the f levels of Ce, so the transitions from or to them are unreliable.", "Spin–orbit coupling, which is left out, narrows the least direct gap by 0.10 eV, and may move the onsets by as much.", "The remaining notes are on the crystal's structure and ground state.", "At its size, the gap in r²SCAN is typically 20 to 40% too narrow, by our tests, and can be under half the real one.", "Its Ce comes out tetravalent, with no moment, which is doubtful in a compound without N, O, F or Cl: in our tests Ce was trivalent in all 30 such compounds that had a gap and a measured structure, though most of their formulas ask for that. So the real crystal, if it exists, may have moments on Ce, and then a narrower gap or none, whatever the method's usual error."]}, "run_times": {"this_property": ["HSE06 single point with band energies (18 atoms, 60 k-points, bands at 5 k-points): 1.9 min on 32 vCPUs (AMD EPYC).", "r²SCAN single point with independent-particle optics (18 atoms, 80 k-points, 198 bands, k·p interpolation between the k-points): 3.2 min on 4 vCPUs (Intel Xeon).", "r²SCAN single point with independent-particle optics (18 atoms, 80 k-points, 1 k-point for the optics, 71 empty bands): 2.6 min on 4 vCPUs (Intel Xeon).", "Together these used 85 vCPU-minutes."]}}